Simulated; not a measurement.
{"formula": "Rb4P2Se9", "space_group": "C2/c", "property": "refractive index and optical absorption", "method": {"name": "r²SCAN+rVV10 by independent particles, moved to HSE06's gap, without excitons, local fields, phonons or spin–orbit coupling", "program": "dft", "known_error": "In our tests on 54 crystals with direct gaps over 1.2 eV, it missed the refractive index measured below the gap by 3% on average, while Abbe numbers were about a quarter too high, and absorption near the edge was often only half the measured."}, "notes": ["Local fields, which are strong in a molecule or a molecular ion, would lower the index most along its bonds, and can halve the birefringence.", "The onsets share the error of HSE06's gap. In our tests on 150 semiconductors to which it gave 1 to 4 eV, HSE06 missed the measured gap by 0.3 eV on average, and was up to about 1 eV too narrow in ionic ones.", "Coordinates of k are in the reciprocal axes of the conventional cell.", "The remaining notes are on the crystal's structure and ground state.", "The gap in r²SCAN+rVV10 is typically 20 to 30% too narrow, by our tests."], "values": {"refractive_index_at_long_wavelengths": 2.24, "electronic_permittivity": 5.04, "refractive_index_at_589_nm": 2.45, "refractive_index_at_589_nm_by_polarisation": {"at 11° from a": 2.31, "along b": 2.37, "at 14° from c": 2.66}, "birefringence_at_long_wavelengths": 0.244, "birefringence_at_589_nm": 0.348, "abbe_number": null, "onset_of_direct_absorption_at_1_per_μm_eV": 2.51, "onset_above_band_gap_eV": 0.13, "onset_of_direct_absorption_at_10_per_μm_eV": 2.94, "direct_absorption_at_589_nm_per_μm": 0, "efficiency_of_an_ideal_solar_cell_0.5_μm_thick_by_direct_absorption_percent": 12.2}, "structure": {"cell": {"a": 9.637, "b": 10.46, "c": 19.058, "beta": 93.27}, "sites": [["Rb", "8f", 0.0319, 0.2501, 0.4748], ["Rb", "8f", 0.1593, 0.0897, 0.8219], ["P", "8f", 0.2382, 0.0065, 0.617], ["Se", "4e", 0, 0.3992, 0.25], ["Se", "8f", 0.0237, 0.4796, 0.8535], ["Se", "8f", 0.1276, 0.1309, 0.1777], ["Se", "8f", 0.1806, 0.2009, 0.6423], ["Se", "8f", 0.2485, 0.4679, 0.9951]], "relaxed_in": "r²SCAN+rVV10", "starting_structure": "a calculated one from the Materials Project"}, "ground_state": {"method": "r²SCAN+rVV10", "program": "dft", "energy_above_hull_meV_per_atom": 0, "magnetic_order": "none"}, "notes_on_the_results": {"notes": ["Every transition is moved up by 0.62 eV, which makes the least direct gap 2.38 eV, as in HSE06. That is also its band gap.", "The transition across r²SCAN+rVV10's least direct gap, at the zone-boundary point k = (0.5, 0.5, −0.5), is forbidden or nearly so: its Kane energy 2|p|²/m is under 0.01 eV. The first transition at that point whose mean Kane energy is 1 eV or more lies 1.90 eV higher.", "Some polarisation reaches 1 per μm at 2.44 eV, and at 2.62 eV all of them do, a spread of 0.18 eV. The first polarisation lies at 21° from c and the last along b, 90° apart.", "Up to 9 eV, the mean ε₂, smoothed by 0.1 eV, has peaks of 3.9 at 3.2 eV, 4.1 at 4.4 eV and 6.2 at 8.4 eV.", "The mean index rises by 0.3070 from 656 to 486 nm, for an Abbe number of 4.7, which doesn't count, since the crystal absorbs at or near those wavelengths.", "Sunlight (AM1.5G) offers 7.8 mA/cm² above the band gap of 2.38 eV, of which a film 500 nm thick on a mirror, with no reflection at its front, absorbs 6.4. With only the radiative loss of a perfect absorber with that gap, a film's efficiency would be 12.2%."]}, "run_times": {"this_property": ["HSE06 single point with band energies (30 atoms, 9 k-points, bands at 7 k-points): 52 s on 32 vCPUs (AMD EPYC).", "r²SCAN+rVV10 single point with independent-particle optics (30 atoms, 18 k-points, 355 bands, k·p interpolation between the k-points): 65 s on 16 vCPUs (AMD EPYC).", "r²SCAN+rVV10 single point with independent-particle optics (30 atoms, 18 k-points, 1 k-point for the optics, 58 empty bands): 39 s on 16 vCPUs (AMD EPYC).", "Together these used 55 vCPU-minutes."]}}